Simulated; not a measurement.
{"formula": "Cu3TaTeSe3", "space_group": "R3m", "property": "barrier to an ion's migration", "of": {"ion": "Cu", "charge": 1, "mechanism": "vacancy", "path": "the easiest"}, "method": {"name": "r²SCAN in a supercell, on paths from nudged elastic bands in the learned potential PET-MAD", "program": "The DFT code, with UPET 0.3.1 and ASE 3.30 for the paths", "known_error": ""}, "notes": ["The barrier is the least energy, above the lowest form of one isolated vacancy, at which the hops that were found join into an endless path. The energy to make the vacancy, its binding to other defects, and zero-point motion are left out.", "The supercell has 64 atoms and repeats every 11.5 Å, with the crystal's lattice held. The vacancy is made by removing Cu⁺, against a uniform background charge, so no polaron goes with it.", "The potential's own figures and the size corrections come from structures that the learned potential PET-MAD relaxed and DFT didn't. The potential was trained on r²SCAN, and has no notion of charge.", "Each energy has its own size correction, for the strain between the defect and its periodic copies, which the potential finds in a cell of 256 atoms. By a sum over point charges, the charge's interaction with its copies makes the barrier too high by about 0.6 eV divided by the static permittivity, which wasn't calculated.", "The search follows a limited number of forms and hops, and can miss a lower path.", "Fixed settings of the search for hops, unless a run says otherwise: BFGS relaxes the defect's forms to 0.015 eV/Å or for 150 steps, whichever comes first. Each hop is first relaxed halfway along, in up to 5 of the roomiest ways past the atoms in between. Only hops that may bear on a barrier, and a few more, get a band, by one of those ways. Another way gets one only if its middle lies below that band's top, so a lower way can be missed. A band starts with 5 to 9 images between its ends, and has springs of 1 eV/Å² and the improved tangent. FIRE moves it to 0.3 eV/Å or for 25 steps, and then, with its top image climbing and looser limits for the others, to 0.04 eV/Å or for 80 steps. A band that passes a resting place is split there. A top image that hasn't settled is then moved on its own, by BFGS. A hop is given up if its ends relax to other places, if over 0.12 eV/Å is left on its top image, or if an atom jumps over 2.2 Å between images. In a larger cell BFGS relaxes each form and saddle to 0.01 eV/Å or for 110 steps, with a saddle kept from moving along its unstable mode, or along its band if none is found. It counts as lost there if its fastest atom's distance to one of its 4 nearest neighbours changes by over 0.3 Å. Any band still running 120 minutes into the search is stopped, and so is any relaxation at 180 minutes.", "Fixed settings of the denser bands in PET-MAD: up to 12 hops that still have no saddle, and may decide the easiest path or the barrier that was asked for, get such bands from two starts, and keep the lower. Those have 7 to 35 images between their ends, whatever number the run has set, and springs of 5 eV/Å². FIRE moves them whole for up to 250 steps, and only then do their top images climb, by BFGS. They are given up 220 minutes into the search, and in this potential the search's other two limits on time are 180 minutes longer than usual.", "Fixed settings of DFT's correction of a hop: it takes up to 10 quasi-Newton steps, which start from the potential's force constants and move no atom over 0.2 Å. They end once the next is predicted to change the energy by under 0.02 eV, or 0.06 after the last that is allowed, and that change is added. A saddle whose first forces reach 0.15 eV/Å (rms) is also tested by a step off it, if any step is left.", "The values leave out spin–orbit coupling.", "The remaining notes are on the crystal's structure and ground state.", "r²SCAN puts Cu's and Ag's filled d levels too high, so such a compound's gap is typically 0.6 to 1.1 eV too narrow, and can close."], "structure": {"cell": {"a": 8.197, "c": 9.766}, "sites": [["Cu", "9b", 0.1654, 0.8346, 0], ["Ta", "3a", 0, 0, 0.1674], ["Te", "3a", 0, 0, 0.4388], ["Se", "9b", 0.1716, 0.8284, 0.7498]], "relaxed_in": "r²SCAN", "starting_structure": "a guess, made by putting other elements into another crystal's structure, and relaxing or resizing it with learned potentials"}, "values": {"barrier_eV": 1.07, "path_crosses_the_crystal": "in all three directions", "hops_calculated_in_DFT": [{"between": "two Cu sites", "length_Å": 4.13, "direction": "along a", "saddle_above_the_lowest_form_eV": 1.03}, {"between": "two Cu sites", "length_Å": 5.74, "direction": "along ⟨−1 1 1⟩", "saddle_above_the_lowest_form_eV": 1.07}, {"between": "two Cu sites", "length_Å": 4.02, "direction": "along ⟨1 −1 2⟩", "saddle_above_the_lowest_form_eV": 1.09}, {"between": "two Cu sites", "length_Å": 4.07, "direction": "along a", "saddle_above_the_lowest_form_eV": 1.11}], "neighbours_of_the_moving_ion": {"at_the_limiting_saddle": "2 Se at 2.39 to 2.42 Å and 1 Te at 2.56 Å", "nearest_other_atom_there": "Cu at 2.61 Å", "nearest_Se_there_had_they_not_moved": "2.36 to 2.42 Å", "nearest_Se_when_it_is_on_its_lattice_site": "3 at 2.46 Å"}, "size_correction_in_the_barrier_eV": -0.02, "by_the_learned_potential_alone": {"barrier_eV": 0.92, "energies_along_the_limiting_hop_without_size_correction_eV": [0.0, 0.22, 0.74, 0.92, 0.93, 0.87, 0.9, 0.93, 0.81, 0.25, 0.0], "limiting_hop_bows_by_Å": 1.2}}, "ground_state": {"method": "r²SCAN", "program": "dft", "energy_above_hull_meV_per_atom": 0, "magnetic_order": "none"}, "notes_on_the_results": {"notes": ["For the lowest vacancy and the other saddles, DFT's energy is that of a structure which the potential relaxed and DFT didn't, since DFT's forces on it were already small. The search tries no hop longer than 6.3 Å, and the 1.07 eV hop is nearly that long, so it may have missed a lower path.", "In the potential, and before any correction for the cell's size, the limiting hop has a resting place on the way, 0.07 eV below the saddle.", "On the potential's vacancy and saddle, r²SCAN found forces of 0.04 eV/Å (rms). Relaxing the saddle in r²SCAN moved atoms by up to 0.09 Å. That took 1 step for the saddle.", "Of 5 candidate hops, the potential has a finished band for 4. Those with no finished band include one of 5.74 Å along ⟨−1 1 1⟩, whose roughly relaxed middle lies at 1.01 eV (though its saddle is probably over 1.19).", "In the supercell the potential has 0.93 eV for the saddle that limits its own easiest path, and on the same structures, with no atom moved, a second potential, PET-OMat, has 1.05 eV."]}, "run_times": {"this_property": ["The learned potential PET-MAD, relaxations and nudged elastic bands for a vacancy's hops, then single points of the smaller cell in PET-OMat (63 atoms, at least 4 paths, minima and saddles relaxed again with 255 atoms): 4.0 min on 16 vCPUs (Intel Xeon).", "The learned potential PET-MAD, finite-difference Hessian to precondition DFT's steps, 5 runs (63 atoms): 33 to 66 s each on 4 vCPUs, summing to 4.0 min.", "r²SCAN single point, 6 runs (63 atoms, 1 k-point, charged cell): 25 to 57 s each on 4 vCPUs, summing to 4.2 min.", "Together these used 96 vCPU-minutes."]}}